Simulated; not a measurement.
{"formula": "K2LiSbBr6", "space_group": "R-3", "property": "spin–orbit splittings at the band edges", "method": {"name": "r²SCAN with spin–orbit coupling", "program": "dft", "known_error": "In our tests on 11 semiconductors with no atom heavier than tellurium, r²SCAN's split-off energies were typically 5% under the measured ones (in Carrier and Wei, arXiv:cond-mat/0403409), while its gaps are usually too narrow, and its spin splittings have had only one test against measurement (Sakano et al., arXiv:1205.3005)."}, "notes": ["The bands, and so the gap, were made self-consistent with spin–orbit coupling, with no atom moved.", "The crystal has an inversion, which with time reversal keeps every level twofold, so no band's spins are split.", "Coordinates of k are in the reciprocal axes of the conventional cell.", "The remaining notes are on the crystal's structure and ground state.", "The gap of a halide in r²SCAN+rVV10 is typically 25 to 35% too narrow, by our tests.", "With spin–orbit coupling a gap in r²SCAN+rVV10 is usually too narrow, so it needn't be nearer the real one than the gap without."], "structure": {"cell": {"a": 7.693, "c": 18.144}, "sites": [["K", "6c", 0, 0, 0.2382], ["Li", "3a", 0, 0, 0], ["Sb", "3b", 0, 0, 0.5], ["Br", "18f", 0.0042, 0.423, 0.7481]], "relaxed_in": "r²SCAN+rVV10", "starting_structure": "a calculated one from the Alexandria database"}, "values": {"r²SCAN_gap_without_the_coupling_eV": 2.97, "r²SCAN_gap_with_the_coupling_eV": 2.77, "valence_top_at": "zone-boundary point k = (0, 0.5, 1)", "conduction_bottom_at": "Γ", "valence_spin_splitting_meV": 0, "valence_spin_splitting_coefficient_α_eV_Å": 0, "conduction_spin_splitting_meV": 0, "conduction_spin_splitting_coefficient_α_eV_Å": 0}, "ground_state": {"method": "r²SCAN+rVV10", "program": "dft", "energy_above_hull_meV_per_atom": 30, "magnetic_order": "none"}, "notes_on_the_results": {"notes": ["Without the coupling, neither edge is a threefold level that lies clear of the other bands, so no split-off energy is given.", "The remaining notes are on the crystal's structure and ground state.", "The crystal's relaxation began in space group R3 with 10 atoms in the primitive cell, and ended within 0.03 Å of the higher symmetry of space group R-3."]}, "run_times": {"this_property": ["r²SCAN single point, 2 runs (10 atoms): 9 s (3×3×3 k-mesh) and 19 s (5×5×5 k-mesh) on 4 vCPUs (Intel Xeon).", "r²SCAN single point with band energies, 2 runs (10 atoms, 3×3×3 k-mesh): 14 s (bands at 17 k-points) and 23 s (bands at 42 k-points) on 4 vCPUs (Intel Xeon).", "r²SCAN+SOC single point with band energies (10 atoms, 3×3×3 k-mesh, with a search for the band edges over many further k-points): 8 s on 16 vCPUs (AMD EPYC).", "Together these used 6.5 vCPU-minutes."]}}